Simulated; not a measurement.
{"formula": "Ba2PbF8", "space_group": "Cm", "property": "orbital make-up of the electronic states", "method": {"name": "r²SCAN, with Löwdin's projections of the states", "program": "our DFT code", "known_error": "In our tests on 61 crystals, our DFT code and VASP agreed within 0.05 eV on a centre and 1 point on a share nine times in ten, but another choice of orbitals often changes a share by 10 to 60% of itself, and typically moves a centre by 0.1 eV, or by 0.3 for an early metal's d and 0.7 for a metal's p."}, "notes": ["Our DFT code projects the states on free atoms' orbitals, made orthogonal by Löwdin's method, and our own script averages over energy, so counts and shares are approximate.", "A shell's centre is the mean energy of the middle 80% of its filled states, over all its element's atoms, and its marks are the means around their 10% and 90% points. Its count includes its share of the bonds, so a formally empty shell has one too.", "What a shell has below the lowest energy that is counted, as in the 2s bands of N, O and F, is left out, so its count can be short.", "Energies are from the valence-band top, and states are counted down to −12 eV, or −17 for Ba 5p and Pb 6s. A shell may have gaps between its marks, so its centre is a mean and needn't be a level. Weight in a distant band can pull a mark far out, and the centre too.", "The shares of the highest filled and the lowest empty state are means over any states that are degenerate with them. Those within 0.3 eV can differ, since a flatter band nearby can outweigh that state.", "The rest of the states lies in shells that aren't named, such as most elements' outer s, or in no orbital, as between the atoms. Most metals' empty p shells aren't projected on, so their neighbours' counts and shares take in part of that weight.", "The empty d shell of Ba is projected on for the shares, and not for the counts.", "The d shell of Ba is wide enough to take in part of the neighbours' states, so its weight in the filled states can be too high.", "These states are calculated without spin–orbit coupling, which would split Ba 5p and Pb 6p.", "The remaining notes are on the crystal's structure and ground state.", "The gap of a halide in r²SCAN is typically 25 to 35% too narrow, by our tests."], "caution": "The crystal's structure or ground state is in some doubt; see the notes after the results.", "structure": {"cell": {"a": 6.646, "b": 14.85, "c": 4.312, "beta": 126.15}, "sites": [["Ba", "4b", 0, 0.1702, 0], ["Pb", "2a", 0.4937, 0, 0.068], ["F", "2a", 0.1832, 0, 0.0963], ["F", "2a", 0.6331, 0, 0.6845], ["F", "4b", 0.0037, 0.2736, 0.495], ["F", "4b", 0.2741, 0.4034, 0.305], ["F", "4b", 0.2908, 0.1128, 0.7519]], "relaxed_in": "r²SCAN", "starting_structure": "a calculated one from the Alexandria database"}, "values": {"filled_shells": {"Ba 5p": {"electrons_per_atom": 5.9, "centre_eV": -8.33, "lower_mark_eV": -8.5, "upper_mark_eV": -7.1}, "Pb 6s": {"electrons_per_atom": 0.8, "centre_eV": -6.36, "lower_mark_eV": -6.9, "upper_mark_eV": -6.0}, "Pb 6p": {"electrons_per_atom": 0.7, "centre_eV": -3.3, "lower_mark_eV": -3.7, "upper_mark_eV": -2.3}, "F 2p": {"electrons_per_atom": 5.7, "centre_eV": -1.39, "lower_mark_eV": -3.4, "upper_mark_eV": -0.2}}, "shares_within_0.3_eV_of_the_valence_band_top_percent": {"F 2p": 94, "Ba 5d": 2, "the rest": 3}, "shares_within_0.3_eV_of_the_conduction_band_bottom_percent": {"Pb 6s": 44, "F 2p": 42, "Ba 5d": 1, "the rest": 12}, "shares_of_the_highest_filled_state_percent": {"F 2p": 96, "Ba 5d": 1, "the rest": 3}, "shares_of_the_lowest_empty_state_percent": {"Pb 6s": 43, "F 2p": 39, "Ba 5d": 1, "the rest": 18}}, "ground_state": {"method": "r²SCAN", "program": "our DFT code", "energy_above_hull_meV_per_atom": 45, "magnetic_order": "none"}, "notes_on_the_results": {"notes": ["The highest energy at which Ba 5p holds most of the states is −8.10 eV, and the next band begins 1.30 eV above that.", "The remaining notes are on the crystal's structure and ground state.", "The crystal lies 45 meV per atom above another structure of this formula, one built by analogy with a form of Ba₂ZrF₈, in space group Pnma."]}, "run_times": {"this_property": ["Our DFT code, r²SCAN single point with density of states, 2 runs (11 atoms, 6×6×6 k-mesh, 14×14×14 k-mesh for the density of states): 45 s to 4.4 min each on 16 vCPUs.", "Of these, the runs added for the analysis of the shells (methods run: r²SCAN) used 70 vCPU-minutes.", "Of these, the runs added for the analysis of the band edges (methods run: r²SCAN) used 12 vCPU-minutes.", "A calculation may also rest on runs that weren't added for it."]}}